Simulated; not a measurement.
{"formula": "SrSnS3", "space_group": "Pnma", "property": "infrared spectrum", "method": {"name": "r²SCAN, from the harmonic vibrations at Γ and the Born charges", "program": "dft", "known_error": "In our tests of r²SCAN on 200 measured infrared and Raman lines of 41 crystals, half of the frequencies were within 1.6% and nine in ten within 7%, soft ones worst, but no intensity was compared with a measurement."}, "notes": ["By symmetry, the optical modes are 10Ag + 5B1g + 10B2g + 5B3g, seen in Raman spectra alone; 9B1u + 4B2u + 9B3u, seen in infrared spectra alone; and 5Au, seen in neither.", "Only a few kinds of bond are examined in naming a mode's motion, so it may also stretch others.", "The lines are at their harmonic, transverse frequencies. Stability away from Γ wasn't calculated. Intensities are areas, averaged over directions and for a mole of the formula as it's written. A relative one has the largest as 100, and is null where symmetry forbids the line. Brackets give the direction of the field that is absorbed. Only the main shares of the kinetic energy are given.", "The values leave out spin–orbit coupling.", "The remaining notes are on the crystal's structure and ground state.", "The gap in r²SCAN is typically 20 to 30% too narrow, by our tests."], "values": {"infrared_active_lines": 22, "strongest_line_cm-1": 174, "its_intensity_km_per_mol": 709, "total_intensity_km_per_mol": 2248, "highest_polar_longitudinal_frequency_cm-1": 343, "lines": [{"frequency_cm-1": 51, "symmetry": "Au", "relative_intensity": null, "raman_active": false, "kinetic_energy": "Sn 72%, S 25%"}, {"frequency_cm-1": 52, "symmetry": "B1u (∥ c)", "relative_intensity": 0, "raman_active": false, "kinetic_energy": "Sn 59%, S 32%"}, {"frequency_cm-1": 59, "symmetry": "Ag", "relative_intensity": null, "raman_active": true, "kinetic_energy": "Sr 76%, S 18%"}, {"frequency_cm-1": 63, "symmetry": "B1g", "relative_intensity": null, "raman_active": true, "kinetic_energy": "Sr 81%, S 18%"}, {"frequency_cm-1": 67, "symmetry": "Ag", "relative_intensity": null, "raman_active": true, "kinetic_energy": "Sn 49%, Sr 35%, S 15%"}, {"frequency_cm-1": 76, "symmetry": "B2u (∥ b)", "relative_intensity": 0, "raman_active": false, "kinetic_energy": "Sr 52%, Sn 35%"}, {"frequency_cm-1": 77, "symmetry": "B2g", "relative_intensity": null, "raman_active": true, "kinetic_energy": "Sn 62%, S 21%, Sr 17%"}, {"frequency_cm-1": 79, "symmetry": "B3g", "relative_intensity": null, "raman_active": true, "kinetic_energy": "Sn 88%"}, {"frequency_cm-1": 79, "symmetry": "B1g", "relative_intensity": null, "raman_active": true, "kinetic_energy": "Sn 89%"}, {"frequency_cm-1": 84, "symmetry": "B3u (∥ a)", "relative_intensity": 3, "raman_active": false, "kinetic_energy": "Sn 46%, S 27%, Sr 27%"}, {"frequency_cm-1": 87, "symmetry": "B3u (∥ a)", "relative_intensity": 5, "raman_active": false, "kinetic_energy": "Sr 42%, Sn 33%, S 25%"}, {"frequency_cm-1": 94, "symmetry": "Au", "relative_intensity": null, "raman_active": false, "kinetic_energy": "Sr 96%"}, {"frequency_cm-1": 95, "symmetry": "B3g", "relative_intensity": null, "raman_active": true, "kinetic_energy": "Sr 96%"}, {"frequency_cm-1": 95, "symmetry": "B3u (∥ a)", "relative_intensity": 0, "raman_active": false, "kinetic_energy": "Sr 82%"}, {"frequency_cm-1": 100, "symmetry": "B2g", "relative_intensity": null, "raman_active": true, "kinetic_energy": "Sr 77%"}, {"frequency_cm-1": 100, "symmetry": "B1u (∥ c)", "relative_intensity": 6, "raman_active": false, "kinetic_energy": "Sr 61%, S 22%, Sn 17%"}, {"frequency_cm-1": 110, "symmetry": "Ag", "relative_intensity": null, "raman_active": true, "kinetic_energy": "Sr 50%, Sn 33%, S 17%"}, {"frequency_cm-1": 113, "symmetry": "B2g", "relative_intensity": null, "raman_active": true, "kinetic_energy": "Sr 57%, Sn 31%"}, {"frequency_cm-1": 126, "symmetry": "B1u (∥ c)", "relative_intensity": 6, "raman_active": false, "kinetic_energy": "Sr 85%"}, {"frequency_cm-1": 137, "symmetry": "Ag", "relative_intensity": null, "raman_active": true, "kinetic_energy": "Sn 45%, S 28%, Sr 27%"}, {"frequency_cm-1": 147, "symmetry": "B2g", "relative_intensity": null, "raman_active": true, "kinetic_energy": "Sn 40%, Sr 37%, S 23%"}, {"frequency_cm-1": 162, "symmetry": "Ag", "relative_intensity": null, "raman_active": true, "kinetic_energy": "S 79%, Sn 16%"}, {"frequency_cm-1": 166, "symmetry": "Au", "relative_intensity": null, "raman_active": false, "kinetic_energy": "S 93%"}, {"frequency_cm-1": 169, "symmetry": "B3g", "relative_intensity": null, "raman_active": true, "kinetic_energy": "S 99%"}, {"frequency_cm-1": 170, "symmetry": "B2g", "relative_intensity": null, "raman_active": true, "kinetic_energy": "S 88%"}, {"frequency_cm-1": 173, "symmetry": "B1u (∥ c)", "relative_intensity": 15, "raman_active": false, "kinetic_energy": "S 87%"}, {"frequency_cm-1": 174, "symmetry": "B2u (∥ b)", "relative_intensity": 100, "raman_active": false, "kinetic_energy": "S 71%, Sn 16%", "motion": "stretches Sn–S"}, {"frequency_cm-1": 175, "symmetry": "B3u (∥ a)", "relative_intensity": 15, "raman_active": false, "kinetic_energy": "S 88%"}, {"frequency_cm-1": 181, "symmetry": "B1g", "relative_intensity": null, "raman_active": true, "kinetic_energy": "S 82%, Sr 17%"}, {"frequency_cm-1": 185, "symmetry": "Au", "relative_intensity": null, "raman_active": false, "kinetic_energy": "S 89%", "motion": "stretches Sn–S"}, {"frequency_cm-1": 188, "symmetry": "B2u (∥ b)", "relative_intensity": 1, "raman_active": false, "kinetic_energy": "S 90%", "motion": "stretches Sn–S"}, {"frequency_cm-1": 206, "symmetry": "B1g", "relative_intensity": null, "raman_active": true, "kinetic_energy": "S 98%", "motion": "stretches Sn–S"}, {"frequency_cm-1": 207, "symmetry": "B3g", "relative_intensity": null, "raman_active": true, "kinetic_energy": "S 98%", "motion": "stretches Sn–S"}, {"frequency_cm-1": 208, "symmetry": "B2u (∥ b)", "relative_intensity": 26, "raman_active": false, "kinetic_energy": "S 94%", "motion": "stretches Sn–S"}, {"frequency_cm-1": 208, "symmetry": "B3u (∥ a)", "relative_intensity": 56, "raman_active": false, "kinetic_energy": "S 68%, Sn 26%"}, {"frequency_cm-1": 208, "symmetry": "B1u (∥ c)", "relative_intensity": 3, "raman_active": false, "kinetic_energy": "S 71%, Sn 27%", "motion": "stretches Sn–S"}, {"frequency_cm-1": 209, "symmetry": "Au", "relative_intensity": null, "raman_active": false, "kinetic_energy": "S 93%", "motion": "stretches Sn–S"}, {"frequency_cm-1": 216, "symmetry": "Ag", "relative_intensity": null, "raman_active": true, "kinetic_energy": "S 92%"}, {"frequency_cm-1": 230, "symmetry": "B2g", "relative_intensity": null, "raman_active": true, "kinetic_energy": "S 95%"}, {"frequency_cm-1": 241, "symmetry": "B3u (∥ a)", "relative_intensity": 7, "raman_active": false, "kinetic_energy": "S 93%", "motion": "stretches Sn–S"}, {"frequency_cm-1": 248, "symmetry": "Ag", "relative_intensity": null, "raman_active": true, "kinetic_energy": "S 85%, Sn 15%", "motion": "stretches Sn–S"}, {"frequency_cm-1": 257, "symmetry": "B1u (∥ c)", "relative_intensity": 0, "raman_active": false, "kinetic_energy": "S 92%", "motion": "stretches Sn–S"}, {"frequency_cm-1": 259, "symmetry": "B2g", "relative_intensity": null, "raman_active": true, "kinetic_energy": "S 84%, Sn 15%", "motion": "stretches Sn–S"}, {"frequency_cm-1": 265, "symmetry": "B1g", "relative_intensity": null, "raman_active": true, "kinetic_energy": "S 93%", "motion": "stretches Sn–S"}, {"frequency_cm-1": 265, "symmetry": "B3g", "relative_intensity": null, "raman_active": true, "kinetic_energy": "S 93%", "motion": "stretches Sn–S"}, {"frequency_cm-1": 269, "symmetry": "B3u (∥ a)", "relative_intensity": 14, "raman_active": false, "kinetic_energy": "S 91%", "motion": "stretches Sn–S"}, {"frequency_cm-1": 270, "symmetry": "B1u (∥ c)", "relative_intensity": 44, "raman_active": false, "kinetic_energy": "S 63%, Sn 37%", "motion": "stretches Sn–S"}, {"frequency_cm-1": 286, "symmetry": "Ag", "relative_intensity": null, "raman_active": true, "kinetic_energy": "S 86%", "motion": "stretches Sn–S"}, {"frequency_cm-1": 290, "symmetry": "B1u (∥ c)", "relative_intensity": 5, "raman_active": false, "kinetic_energy": "S 97%", "motion": "stretches Sn–S"}, {"frequency_cm-1": 293, "symmetry": "B2g", "relative_intensity": null, "raman_active": true, "kinetic_energy": "S 90%", "motion": "stretches Sn–S"}, {"frequency_cm-1": 300, "symmetry": "Ag", "relative_intensity": null, "raman_active": true, "kinetic_energy": "S 93%", "motion": "stretches Sn–S"}, {"frequency_cm-1": 302, "symmetry": "B2g", "relative_intensity": null, "raman_active": true, "kinetic_energy": "S 94%", "motion": "stretches Sn–S"}, {"frequency_cm-1": 303, "symmetry": "B3u (∥ a)", "relative_intensity": 0, "raman_active": false, "kinetic_energy": "S 96%", "motion": "stretches Sn–S"}, {"frequency_cm-1": 320, "symmetry": "B1u (∥ c)", "relative_intensity": 9, "raman_active": false, "kinetic_energy": "S 92%", "motion": "stretches Sn–S"}, {"frequency_cm-1": 325, "symmetry": "Ag", "relative_intensity": null, "raman_active": true, "kinetic_energy": "S 87%", "motion": "stretches Sn–S"}, {"frequency_cm-1": 334, "symmetry": "B3u (∥ a)", "relative_intensity": 0, "raman_active": false, "kinetic_energy": "S 72%, Sn 28%", "motion": "stretches Sn–S"}, {"frequency_cm-1": 339, "symmetry": "B2g", "relative_intensity": null, "raman_active": true, "kinetic_energy": "S 82%, Sn 17%", "motion": "stretches Sn–S"}]}, "structure": {"cell": {"a": 8.336, "b": 3.888, "c": 14.179}, "sites": [["Sr", "4c", 0.0754, 0.25, 0.1769], ["Sn", "4c", 0.3278, 0.25, 0.9422], ["S", "4c", 0.2039, 0.25, 0.785], ["S", "4c", 0.3472, 0.25, 0.5047], ["S", "4c", 0.4737, 0.25, 0.1043]], "relaxed_in": "r²SCAN", "starting_structure": "a calculated one from the Materials Project"}, "ground_state": {"method": "r²SCAN", "program": "dft", "energy_above_hull_meV_per_atom": 4, "magnetic_order": "none"}, "notes_on_the_results": {"notes": ["The Born charges, as means over directions and each element's atoms, are 2.68 for Sr, 4.28 for Sn and −2.32 for S. A line's dipole needn't follow from the mean Born charges, since their principal values run from 3.24 to 5.39 for Sn and from −3.09 to −1.63 for S."]}, "run_times": {"this_property": ["r²SCAN DFPT Γ-point phonons, permittivity and Born charges with their ground state (20 atoms, 60 k-points, further k-points of its own for the field's response): 1.7 min on 16 vCPUs (AMD EPYC)."]}}